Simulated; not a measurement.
{"formula": "NbS4", "space_group": "C2/c", "property": "point defect", "of": {"defect": "Cl on S's site", "site": ["S", "8f", 0.0114, 0.1539, 0.019]}, "method": {"name": "HSE06 supercell at one k-point, with the atoms held where r²SCAN+rVV10 left them after a search in PBEsol, and corrected for its size", "program": "VASP 6.6.1, with our DFT code for the band gap and the permittivities, and pydefect 0.10.1 for the correction", "known_error": "Twenty donors' levels were 0.13 eV from measured ones on average, but the eight deeper than 0.1 eV were 0.3 off and the worst 1.2."}, "notes": ["Charges from +1 to −1 were calculated, in a supercell of 60 atoms whose images lie 10.5 Å apart. There, at one mean-value k-point, away from Γ, VASP relaxed 13 defect structures with PBEsol, and then, with r²SCAN+rVV10, the best at each charge that the defect held. A relaxation stops, often at its first step in the second functional, once it is predicted to gain under 4 meV more in the first or 8 meV in the second, and that gain is counted. One that runs out of steps may have up to 50 meV left. The size correction (after Kumagai and Oba) uses a static permittivity of 5.1 to 11.8 by axis. Of three sites it is on the one that is lowest at a charge of +1, by 0.06 and 0.20 eV in PBEsol. Its other charges were started only there, and on another site its levels may differ. Of the four sites that S has, only three were calculated.", "Only the nearest neighbours are listed, so longer bonds may be left out."], "caution": "Some of these results are doubtful; see the notes after them.", "structure": {"cell": {"a": 13.261, "b": 10.491, "c": 7.012, "beta": 112.78}, "sites": [["Nb", "8f", 0.133, 0.2516, 0.3828], ["S", "8f", 0.0114, 0.1539, 0.019], ["S", "8f", 0.03, 0.3488, 0.0361], ["S", "8f", 0.2265, 0.3099, 0.7564], ["S", "8f", 0.2474, 0.4407, 0.5558]], "relaxed_in": "r²SCAN+rVV10", "starting_structure": "a guess, made by putting other elements into another crystal's structure, and relaxing or resizing it with learned potentials"}, "values": {"host_band_gap_eV": 1.61, "stable_charges": [0, -1], "transition_levels": [{"charges": "0/-1", "above_valence_band_eV": null, "below_conduction_band_eV": null}]}, "ground_state": {"method": "r²SCAN+rVV10", "program": "our DFT code", "energy_above_hull_meV_per_atom": 16, "magnetic_order": "none"}, "notes_on_the_results": {"notes": ["VASP then ran HSE06 on three of the defect's structures and on the perfect cell, with the atoms held. Those are the states that were stable in r²SCAN or might become so, and the hybrid hasn't tested any other charge. The valence-band top is the perfect cell's highest level, moved by r²SCAN's step from its k-point to the true top, and the gap of 1.6 eV is HSE06's by our DFT code.", "A carrier is widely spread in the hybrid. In so small a cell its exchange with itself and the size correction then make its level too deep, so that isn't settled. In our tests such acceptors came out 0.15 to 0.35 eV deeper than measured.", "As the Fermi level rises through the gap, the defect's charge goes from 0 to −1. (0/−1) isn't settled, and came out 0.52 eV above the valence-band top and 1.09 eV below the conduction-band bottom. No positive state was found to be stable in the gap (though the crossing (+1/0) lies only 0.21 eV inside the valence band).", "Counting from the valence-band top, the study from r²SCAN+rVV10's energies, in the same gap, has (0/−1) at 0.25 eV.", "At a charge of 0, with one unpaired electron and 80% of the atoms' spin on three Nb, it has 2 Nb at 2.50 to 2.73 Å and 2 S at 2.82 to 3.02 Å, where S had 1 S at 2.06 Å and 2 Nb at 2.49 to 2.64 Å, and lies 0.6 Å off the site. At a charge of −1, it has 1 Nb at 2.51 Å and 1 S at 2.77 Å, where S had 1 S at 2.06 Å and 1 Nb at 2.49 Å (of which 1 S is now 3.10 Å away), and lies 0.8 Å off the site.", "At a charge of 0 a carrier has a wide orbital, which in so small a cell gains up to 0.10 eV too much by exchange with itself, so it may be bound that much less.", "The remaining notes are on the crystal's structure and ground state.", "Learned potentials relaxed some other structures of this formula and put them higher, and DFT didn't calculate them, so one may still be lower.", "At its size, the gap in r²SCAN+rVV10 is typically 20 to 40% too narrow, by our tests, and can be under half the real one."]}, "run_times": {"this_property": ["Our DFT code, r²SCAN single point (20 atoms, 24 k-points): 9 s on 4 vCPUs (AMD EPYC).", "Our DFT code, r²SCAN single point (20 atoms, 96 k-points): 10 s on 16 vCPUs (AMD EPYC).", "Our DFT code, r²SCAN single point with band energies, 2 runs (20 atoms, 24 k-points): 12 s (bands at 68 k-points) and 13 s (bands at 54 k-points) on 16 vCPUs (AMD EPYC).", "Our DFT code, r²SCAN single point with band energies, 2 runs (20 atoms): 16 s (24 k-points, bands at 15 k-points) and 16 s (45 k-points, bands at 4 k-points) on 4 vCPUs (AMD EPYC).", "Our DFT code, HSE06 single point with band energies (20 atoms, 36 k-points, bands at 5 k-points): 2.7 min on 32 vCPUs (AMD EPYC).", "Our DFT code, r²SCAN DFPT Γ-point phonons, permittivity and Born charges with their ground state (20 atoms, 60 k-points, further k-points of its own for the field's response): 2.2 min on 16 vCPUs (AMD EPYC).", "pydefect, finite-size charge corrections, 14 runs: 2 to 4 s each on 4 vCPUs, summing to 34 s.", "Its runs, timed or not, include those on the perfect crystal, and the semilocal search for the defect's structures."]}}